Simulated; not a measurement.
{"property": "hyperfine couplings of a paramagnetic defect, as ESR and ENDOR would see them", "host": "α-quartz SiO₂", "formula": "SiO2", "defect": "Ge on a site of Si next to an interstitial O", "symbol": "Ge_Si–O_i", "charge": -1, "spin_S": "1/2", "method": "Every coupling is calculated by DFT, and not measured, in the plane-wave PAW program VASP 6.6.1 (a patched build), with the tensors as in Szász, Hornos, Marsman and Gali (Phys. Rev. B 88, 075202). Each is under its method's name: the screened hybrid HSE06; DD-PBE0, an unscreened hybrid with a share of 1/ε∞ = 0.417 of exact exchange (with ε∞ from r²SCAN in our DFT code); the meta-GGA r²SCAN; or the GGA PBEsol. With less exact exchange a trapped carrier tends to spread further. The cell has 144 sites, on r²SCAN's lattice from our DFT code, with the Γ point alone, a cutoff of 400 eV and the PAW files Ge_d_GW, O and Si_GW. The starting structure and the spin came from an earlier search over sites, shapes and spins, in r²SCAN and HSE06 in our DFT code. HSE06 relaxed it at that spin, aiming at forces under 0.05 eV/Å. Each method was then made self-consistent at that one structure and spin, from HSE06's orbitals. The contact term includes VASP's perturbative term for the core's polarisation at O, which VASP finds with a GGA's potential in every method. It leaves out the frozen core's polarisation at Ge and Si. The calculation is scalar-relativistic, with no spin–orbit coupling, and so has no g shift and no orbital term. It has no vibrations either. Nuclear spins, moments and abundances are from EasySpin's table, after Stone (IAEA INDC(NDS)-0658 and 0650).", "lab_check": "For nuclei other than transition-metal guests' own, the method passed its check against 73 measured couplings of 45 centres: HSE06's median error in a coupling's size was 7%, with 65 within 30%. DD-PBE0's was 7%, r²SCAN's 10% and PBEsol's 19%. HSE06's median error in 16 measured quadrupole couplings' sizes was 8%, and 58 of 71 centres had the point group of their source's model. Signs weren't checked, and many of the measured values were read from abstracts or from others' tables. Another 8 measured centres have no finished calculation.", "known_error": "In tests in HSE06 on a few centres, the largest coupling of the atom with the most spin changed by up to 7% in a cell twice as large (5 centres, in SiC, AlN, Si₃N₄ and HfO₂), by up to 3% with a higher cutoff and finer grids (9 centres), and by under 1% when relaxed further (10). In the first two of those tests, weaker couplings changed by up to 11% and 6%. All of those were at the Γ point. For five more centres in smaller cells of InGaZnO₄, In₂O₃ and ZnO, three of them at a mean-value point, the higher cutoff and finer grids changed none by over 4%. In narrower gaps the spin reaches further, and the errors are larger: for Se⁺ in Si, in PBEsol, 512 sites on a mesh changed the nearest Si's coupling by about 20%, and a weaker one by over a factor of two. Each PAW file was tested on a few small radicals or free ions, against all-electron X2C in PySCF in the same functional, with the coupling's operator by our own code. Each isotope below has VASP's error in a for the worst test with s-like spin, and for the worst with pure p or d spin, whose a comes from polarisation alone, where there was such a test. Those errors are percentages of the all-electron HSE06 value, and a positive one lies on the side away from zero. With p or d spin, much of r²SCAN's and PBEsol's difference from HSE06 in a is this error in the core's treatment, so b and the atoms' spins compare the functionals more fairly. The field gradients weren't tested in that way. Quadrupole couplings of B, Zn, Ga, Ge and In may be somewhat off. Searching 61 defects again, with three times the random moves, found a lower state at 7 of their 183 stable charges (4%).", "definitions": "Couplings are for H = S·A·I, with the state's whole spin S, and include the sign of the isotope's magnetic moment. The isotropic part a is the contact term. The axial part b is half of the dipolar principal value of largest size, so an axial tensor has a + 2b along its axis and a − b across it. At g = 2, 28.0 MHz splits a line by 1 mT. Vzz is the electric field gradient's principal value of largest size, and η is |Vxx − Vyy|/|Vzz|. In the methods other than HSE06, b and Vzz are from the principal values whose axes lie nearest to HSE06's. An atom's spin is the net spin, in electrons, of all the space that is nearer to it than to any other atom, so a vacancy's is shared among its neighbours. The parts by angular momentum are those within its PAW sphere, which misses much of a diffuse orbital and can take in some of a neighbour's. Places are in Å from the defect's middle. They and the axes are in the Cartesian frame of the primitive cell below. A small v is a vacancy.", "structure_in_HSE06": {"in_words": "One O lies between the sites, with 1 Si at 1.70 Å, 1 Ge at 1.91 Å and 1 O at 2.04 Å. One O lies between the sites, with 1 Si at 1.79 Å, 1 Ge at 1.81 Å and 1 O at 2.04 Å. One Ge lies on a 4-fold site of Si, with 5 O at 1.76 to 1.91 Å. A 2-fold site of O is empty, 1.02 Å from the O, 1.04 Å from the O and 1.42 Å from the Ge. A host's atom between the sites, with an empty site beside it, has sometimes just swung aside, with its bonds whole.", "atoms_as_element_x_y_z_spin": ["O 0.65 0.38 -0.84 0.54", "O -0.95 0.30 0.42 0.48", "Ge 0.35 -0.95 0.50 -0.02", "Si -0.91 0.91 -1.26 -0.02", "O 1.96 -0.75 1.17 0.00", "O 0.35 -2.30 -0.62 0.00", "O -0.46 -1.77 1.88 0.00"]}, "spin_on_all_atoms_by_element": {"HSE06": {"Ge": -0.02, "O": 1.03, "Si": -0.02}, "DD-PBE0": {"Ge": -0.02, "O": 1.04, "Si": -0.02}, "r²SCAN": {"Ge": -0.02, "O": 1.03, "Si": -0.01}, "PBEsol": {"Ge": -0.01, "O": 1.02, "Si": -0.01}}, "isotopes": {"¹⁷O": {"I": "5/2", "γ/2π_MHz/T": -5.774, "Q_barn": -0.0256, "natural_abundance_percent": 0.038, "tests_on_radicals": {"with s-like spin": {"all_electron_a_in_HSE06_MHz": -275, "VASP's_error_percent": {"HSE06": 3, "r²SCAN": 15, "PBEsol": 6}}, "with pure p spin": {"all_electron_a_in_HSE06_MHz": -58.8, "VASP's_error_percent": {"HSE06": 5, "r²SCAN": 69, "PBEsol": 19}}, "VASP's_error_in_b_in_HSE06_percent": 2}}, "⁷³Ge": {"I": "9/2", "γ/2π_MHz/T": -1.49, "Q_barn": -0.19, "natural_abundance_percent": 7.73, "tests_on_radicals": {"with s-like spin": {"all_electron_a_in_HSE06_MHz": -209, "VASP's_error_percent": {"HSE06": -3, "r²SCAN": -4, "PBEsol": 0}}, "with pure p spin": {"all_electron_a_in_HSE06_MHz": -60.2, "VASP's_error_percent": {"HSE06": -12, "r²SCAN": -18, "PBEsol": 1}}, "VASP's_error_in_b_in_HSE06_percent": -1}}, "²⁹Si": {"I": "1/2", "γ/2π_MHz/T": -8.465, "natural_abundance_percent": 4.6832, "tests_on_radicals": {"with s-like spin": {"all_electron_a_in_HSE06_MHz": -416, "VASP's_error_percent": {"HSE06": 1, "r²SCAN": -5, "PBEsol": 2}}, "with pure p spin": {"all_electron_a_in_HSE06_MHz": -145, "VASP's_error_percent": {"HSE06": 3, "r²SCAN": -15, "PBEsol": 8}}, "VASP's_error_in_b_in_HSE06_percent": -1}}}, "about_the_shells": "No symmetry was imposed on the runs. The approximate point group has those of the crystal's operations that keep the nearby atoms within 0.07 Å (0.2 Å in a flexible network, if its bonds match), and the main spins and their couplings within 15%, in HSE06 or on a mesh if one was run. Spins and tensors are averaged over it, since the supercell and its k-point often have less symmetry than the defect. Where they split like nuclei by more than that, the group found is too low. A shell is the nuclei of one element that lie about as far from the defect's middle and whose principal values match within about 5% of the largest, by symmetry or by chance. Its values are their mean, and its place, neighbours and axis are those of one of them. Only the defect's own atoms, those with the most spin and the most strongly coupled are given, and none that lies nearly as close to the defect's image in the next cell. The values are for one frozen structure, whose spin can be gathered on fewer atoms than ESR finds. A real centre that hops or tunnels between like distortions shows their average, and one on another of the host's sites may differ.", "approximate_point_group": "C1", "shells": [{"nucleus": "¹⁷O", "count": 1, "role": "the defect's own and the one with the most spin in HSE06", "place_Å": "0.65 0.38 -0.84", "neighbours": "1 Si at 1.70 Å and 1 Ge at 1.91 Å", "spin_on_each_atom": {"HSE06": 0.543, "DD-PBE0": 0.564, "r²SCAN": 0.533, "PBEsol": 0.511}, "spin_in_its_sphere_in_HSE06": {"s": 0.006, "p": 0.472}, "isotropic_a_MHz": {"HSE06": -9.89, "DD-PBE0": -12.9, "r²SCAN": -46.7}, "core's_part_of_a_in_HSE06_MHz": 79.2, "axial_b_MHz": {"HSE06": -91.9, "DD-PBE0": -96.0, "r²SCAN": -90.1, "PBEsol": -83.8}, "principal_values_in_HSE06_MHz": [-194, 82.6, 81.4], "axis_of_b_in_HSE06": "-0.63 0.03 0.78", "quadrupole_coupling_eQVzz/h_MHz": {"HSE06": -7.82, "DD-PBE0": -8.39, "r²SCAN": -7.45, "PBEsol": -6.78}, "η_in_HSE06": 0.89}, {"nucleus": "¹⁷O", "count": 1, "role": "the defect's own", "place_Å": "-0.95 0.30 0.42", "from_the_nearest_atom_with_the_most_spin_Å": 2.04, "neighbours": "1 Si at 1.79 Å, 1 Ge at 1.81 Å and 1 O at 2.04 Å", "spin_on_each_atom": {"HSE06": 0.476, "DD-PBE0": 0.476, "r²SCAN": 0.474, "PBEsol": 0.465}, "spin_in_its_sphere_in_HSE06": {"s": 0.005, "p": 0.417}, "isotropic_a_MHz": {"HSE06": -9.33, "DD-PBE0": -12.1, "r²SCAN": -42.3}, "core's_part_of_a_in_HSE06_MHz": 70.5, "axial_b_MHz": {"HSE06": -81.9, "DD-PBE0": -83.0, "r²SCAN": -81.4, "PBEsol": -77.0}, "principal_values_in_HSE06_MHz": [-173, 73.2, 71.9], "axis_of_b_in_HSE06": "0.88 0.15 -0.46", "quadrupole_coupling_eQVzz/h_MHz": {"HSE06": 7.3, "DD-PBE0": 7.45, "r²SCAN": 7.04, "PBEsol": 6.78}, "η_in_HSE06": 0.89}, {"nucleus": "⁷³Ge", "count": 1, "role": "the defect's own", "place_Å": "0.35 -0.95 0.50", "from_the_nearest_atom_with_the_most_spin_Å": 1.91, "neighbours": "5 O at 1.76 to 1.91 Å", "spin_on_each_atom": {"HSE06": -0.018, "DD-PBE0": -0.024, "r²SCAN": -0.016, "PBEsol": -0.009}, "spin_in_its_sphere_in_HSE06": {"s": -0.012, "p": -0.012, "d": 0.004}, "isotropic_a_MHz": {"HSE06": 39.8, "DD-PBE0": 50.7, "r²SCAN": 34.3, "PBEsol": 24.3}, "axial_b_MHz": {"HSE06": 1.21, "DD-PBE0": 1.61, "r²SCAN": 1.03, "PBEsol": 0.61}, "principal_values_in_HSE06_MHz": [42.3, 39.5, 37.8], "axis_of_b_in_HSE06": "-0.23 0.91 -0.34", "quadrupole_coupling_eQVzz/h_MHz": {"HSE06": -17.5, "DD-PBE0": -17.6, "r²SCAN": -17.1, "PBEsol": -17.3}, "η_in_HSE06": 0.79}, {"nucleus": "²⁹Si", "count": 1, "place_Å": "-0.91 0.91 -1.26", "from_the_nearest_atom_with_the_most_spin_Å": 1.7, "neighbours": "5 O at 1.64 to 1.79 Å", "spin_on_each_atom": {"HSE06": -0.015, "DD-PBE0": -0.02, "r²SCAN": -0.015, "PBEsol": -0.01}, "spin_in_its_sphere_in_HSE06": {"s": -0.006, "p": -0.008, "d": -0.001}, "isotropic_a_MHz": {"HSE06": 49.6, "DD-PBE0": 59.9, "r²SCAN": 43.4, "PBEsol": 34.6}, "axial_b_MHz": {"HSE06": -1.51, "DD-PBE0": -1.72, "r²SCAN": -1.39, "PBEsol": -1.11}, "principal_values_in_HSE06_MHz": [52.3, 50.0, 46.6], "axis_of_b_in_HSE06": "0.88 0.04 -0.48"}, {"nucleus": "¹⁷O", "count": 1, "place_Å": "-3.02 -1.06 1.31", "from_the_nearest_atom_with_the_most_spin_Å": 4.49, "neighbours": "2 Si at 1.59 to 1.62 Å", "spin_on_each_atom": {"HSE06": 0.013, "DD-PBE0": 0.01, "r²SCAN": 0.016, "PBEsol": 0.02}, "spin_in_its_sphere_in_HSE06": {"s": 0.001, "p": 0.01}, "isotropic_a_MHz": {"HSE06": -8.38, "DD-PBE0": -7.58, "r²SCAN": -10.7, "PBEsol": -10.1}, "core's_part_of_a_in_HSE06_MHz": 1.57, "axial_b_MHz": {"HSE06": -2.32, "DD-PBE0": -1.95, "r²SCAN": -2.92, "PBEsol": -3.35}, "principal_values_in_HSE06_MHz": [-13.0, -6.09, -6.02], "axis_of_b_in_HSE06": "0.66 0.63 -0.41", "quadrupole_coupling_eQVzz/h_MHz": {"HSE06": -5.91, "DD-PBE0": -6.03, "r²SCAN": -5.65, "PBEsol": -5.56}, "η_in_HSE06": 0.02}, {"nucleus": "¹⁷O", "count": 1, "place_Å": "3.09 -0.26 -1.96", "from_the_nearest_atom_with_the_most_spin_Å": 2.76, "neighbours": "2 Si at 1.60 to 1.61 Å", "spin_on_each_atom": {"HSE06": 0.008, "DD-PBE0": 0.007, "r²SCAN": 0.01, "PBEsol": 0.012}, "spin_in_its_sphere_in_HSE06": {"s": 0.001, "p": 0.006}, "isotropic_a_MHz": {"HSE06": -5.04, "DD-PBE0": -4.71, "r²SCAN": -6.6, "PBEsol": -5.87}, "core's_part_of_a_in_HSE06_MHz": 0.9, "axial_b_MHz": {"HSE06": -1.48, "DD-PBE0": -1.32, "r²SCAN": -1.8, "PBEsol": -1.93}, "principal_values_in_HSE06_MHz": [-7.99, -3.58, -3.54], "axis_of_b_in_HSE06": "0.92 -0.22 -0.31", "quadrupole_coupling_eQVzz/h_MHz": {"HSE06": -5.69, "DD-PBE0": -5.79, "r²SCAN": -5.43, "PBEsol": -5.38}, "η_in_HSE06": 0.06}, {"nucleus": "¹⁷O", "count": 1, "place_Å": "1.97 -0.75 1.17", "from_the_nearest_atom_with_the_most_spin_Å": 2.65, "neighbours": "1 Si at 1.60 Å and 1 Ge at 1.76 Å", "spin_on_each_atom": {"HSE06": -0.004, "DD-PBE0": -0.005, "r²SCAN": -0.004, "PBEsol": -0.003}, "spin_in_its_sphere_in_HSE06": {"s": -0.001, "p": -0.003}, "isotropic_a_MHz": {"HSE06": 6.07, "DD-PBE0": 7.42, "r²SCAN": 6.07, "PBEsol": 4.06}, "core's_part_of_a_in_HSE06_MHz": -0.38, "axial_b_MHz": {"HSE06": 0.33, "DD-PBE0": 0.41, "r²SCAN": 0.31, "PBEsol": 0.2}, "principal_values_in_HSE06_MHz": [6.72, 5.92, 5.57], "axis_of_b_in_HSE06": "0.94 -0.32 -0.10", "quadrupole_coupling_eQVzz/h_MHz": {"HSE06": -6.53, "DD-PBE0": -6.59, "r²SCAN": -6.26, "PBEsol": -6.3}, "η_in_HSE06": 0.16}, {"nucleus": "²⁹Si", "count": 1, "place_Å": "2.90 -1.34 2.32", "from_the_nearest_atom_with_the_most_spin_Å": 4.25, "neighbours": "4 O at 1.60 to 1.62 Å", "spin_on_each_atom": {"HSE06": -0.001, "DD-PBE0": -0.001, "r²SCAN": -0.001, "PBEsol": 0.0}, "isotropic_a_MHz": {"HSE06": 2.02, "DD-PBE0": 2.32, "r²SCAN": 2.0, "PBEsol": 1.47}, "axial_b_MHz": {"HSE06": -0.08, "DD-PBE0": -0.08, "r²SCAN": -0.08, "PBEsol": -0.09}, "principal_values_in_HSE06_MHz": [2.14, 2.06, 1.86], "axis_of_b_in_HSE06": "0.88 -0.44 0.17"}], "agreement_between_methods": {"about": "Each is against HSE06. The overlap is 1 − Σ|s − s′|/Σ(|s| + |s′|) over all atoms, and is 1 where their spins are the same. The counts and the mean are over the shells above that have a principal value of 5 MHz or more in HSE06, and the mean is of the changes' sizes, in the principal value whose axis lies nearest to that of HSE06's largest.", "DD-PBE0": {"overlap_of_the_atoms'_spins": 0.98, "shells_with_the_same_sign_of_a": "7 of 7", "same_strongest_shell": true, "mean_change_in_the_largest_principal_value_percent": 14}, "r²SCAN": {"overlap_of_the_atoms'_spins": 0.99, "shells_with_the_same_sign_of_a": "7 of 7", "same_strongest_shell": true, "mean_change_in_the_largest_principal_value_percent": 17}, "PBEsol": {"overlap_of_the_atoms'_spins": 0.96, "shells_with_the_same_sign_of_a": "7 of 7", "same_strongest_shell": true, "mean_change_in_the_largest_principal_value_percent": 24}}, "host_crystal": {"space_group": "P3_221", "primitive_cell_Å": ["4.9192 0.0000 0.0000", "-2.4596 4.2602 0.0000", "0.0000 0.0000 5.4160"], "supercell_matrix": [[-2, 1, 0], [-2, -3, 0], [2, 1, 2]], "nearest_image_Å": 13}, "run_times": ["a rough start in PBEsol or PBEsol+U, an HSE06 relaxation, and the couplings in HSE06 and then in the three other methods, in VASP (145 atoms): 4,929 s on 16 vCPUs (AMD EPYC)."]}